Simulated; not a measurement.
{"series": "WO2Cl2* + Si* → WO2Cl* + SiCl*, on the clean faces of conductors", "what_changes": "the face", "about": "These values are gathered from the members' own records, and the series may have further members that aren't given here. A pair of members is compared in the methods that have both. The methods disagree on it if two put it in opposite orders, each by more than any stated margin, and it's otherwise too close to tell if one is within that margin. Signs are counted likewise. A percentage is null where the mean size is within the margin. Agreement between methods doesn't show that they're right.", "quantities": [{"quantity": "the reaction's energy, in eV", "methods_and_checks": ["Plane-wave PAW DFT. rev-vdW-DF2 made the structures and vibrations, from starts that learned potentials proposed, and r²SCAN+rVV10, optB88-vdW and RPBE are single points on those structures. optB88-vdW is close kin to rev-vdW-DF2, so their agreement shows little, and RPBE has no dispersion, so it binds large fragments too weakly. A star marks what is adsorbed. Each fragment is alone in its cell on a clean face, where a film that grows is crowded and rough. Energies are electronic, with no zero-point energy unless they say so. Against 9 binding energies of H, O and small molecules on Ru, Rh and Ir, derived from measurements, the mean absolute error was 0.33 eV (29% of the mean size) in rev-vdW-DF2, 0.49 (43%) in r²SCAN+rVV10, 0.33 (29%) in optB88-vdW and 0.29 (25%) in RPBE. In rev-vdW-DF2, all of them were too strong. RPBE's error is mostly that of NH₃ and two alkanes, which it binds too weakly or not at all. In rev-vdW-DF2, 7 differences between them of over 0.2 eV (0.61 on average) were 25% off, and 100% had the right sign. So rev-vdW-DF2 missed our pass mark (0.2 eV and 25%, with differences under 50% off and 85% right in sign). Trends between faces are barely tested. No measured case had a halogen, a precursor or a large ligand, or was on Mo or a compound. In all 26 whole reactions that were checked against tabulated enthalpies (of metal halides, carbonyls and RuO₄), all four methods put the way from the gaseous precursor to the film too far uphill, by a mean 1.6 to 1.9 eV a molecule (47% to 57% of the mean size). Their spread doesn't show this error, and how it's shared among the steps is unknown."], "members": [{"member": "W(110)", "note": "WO2Cl2* has a pose 0.30 eV lower in rev-vdW-DF2 that counts as broken, though its W–Cl distance is only 3.27 Å, so its energy depends on where a bond is taken to end.", "rev-vdW-DF2": 0.03, "r²SCAN+rVV10": 0.0, "optB88-vdW": 0.04, "RPBE": -0.45}, {"member": "tetragonal WSi₂(112)", "rev-vdW-DF2": -0.27, "r²SCAN+rVV10": -0.47, "optB88-vdW": -0.26, "RPBE": -0.48}], "agreement": {"margin": 0.05, "all methods but RPBE": {"on_each_member's_sign": {"agree": 1, "disagree": 0, "too_close_to_tell": 1}, "on_each_pair's_order": {"agree": 1, "disagree": 0}}, "all methods": {"on_each_member's_sign": {"agree": 1, "disagree": 0, "too_close_to_tell": 1}, "on_each_pair's_order": {"agree": 0, "disagree": 0, "too_close_to_tell": 1}}, "r²SCAN+rVV10 against rev-vdW-DF2": {"on_each_member's_sign": {"agree": 1, "disagree": 0, "too_close_to_tell": 1}, "on_each_pair's_order": {"agree": 1, "disagree": 0}, "mean_difference": -0.115, "mean_absolute_difference_as_percent_of_the_mean_size": 76.7, "mean_absolute_difference_in_changes_between_members_as_percent_of_their_mean_size": 56.7}, "optB88-vdW against rev-vdW-DF2": {"on_each_member's_sign": {"agree": 1, "disagree": 0, "too_close_to_tell": 1}, "on_each_pair's_order": {"agree": 1, "disagree": 0}, "mean_difference": 0.01, "mean_absolute_difference_as_percent_of_the_mean_size": 6.7, "mean_absolute_difference_in_changes_between_members_as_percent_of_their_mean_size": 0.0}, "RPBE against rev-vdW-DF2": {"on_each_member's_sign": {"agree": 1, "disagree": 0, "too_close_to_tell": 1}, "on_each_pair's_order": {"agree": 0, "disagree": 0, "too_close_to_tell": 1}, "mean_difference": -0.345, "mean_absolute_difference_as_percent_of_the_mean_size": 230.0, "mean_absolute_difference_in_changes_between_members_as_percent_of_their_mean_size": 90.0}}}, {"quantity": "the barrier, as the rise from the reactants to the highest of them, the top and the products, in eV", "methods_and_checks": ["Plane-wave PAW DFT. rev-vdW-DF2 made the structures and vibrations, from starts that learned potentials proposed, and r²SCAN+rVV10, optB88-vdW and RPBE are single points on those structures. optB88-vdW is close kin to rev-vdW-DF2, so their agreement shows little, and RPBE has no dispersion, so it binds large fragments too weakly. A star marks what is adsorbed. Each fragment is alone in its cell on a clean face, where a film that grows is crowded and rough. Energies are electronic, with no zero-point energy unless they say so. Against 15 barriers of small molecules on Ru, Rh, Ir and NiAl, derived from measurements (three are those of functionals that match molecular beams, one of them RPBE), the mean absolute error was 0.41 eV (46% of the mean size) in rev-vdW-DF2, 0.50 (55%) in r²SCAN+rVV10, 0.35 (39%) in optB88-vdW and 0.16 (18%) in RPBE. On average rev-vdW-DF2 put the 7 from the gas 0.56 eV (77%) too low, the 5 splittings on the surface 0.29 eV (31%) too low and the 3 recombinations 0.28 eV (22%) too high. In rev-vdW-DF2, 29 differences between them of over 0.2 eV (0.87 on average) were 58% off, and 86% had the right sign. So rev-vdW-DF2 missed our pass mark (0.2 eV and 25%, with differences under 50% off and 85% right in sign). RPBE met it. Trends between faces are barely tested. No measured case had a halogen, a precursor or a large ligand, or was on Mo or a silicide. In all 26 whole reactions that were checked against tabulated enthalpies (of metal halides, carbonyls and RuO₄), all four methods put the way from the gaseous precursor to the film too far uphill, by a mean 1.6 to 1.9 eV a molecule (47% to 57% of the mean size). Their spread doesn't show this error, and how it's shared among the steps is unknown."], "members": [{"member": "W(110)", "note": "WO2Cl2* has a pose 0.30 eV lower in rev-vdW-DF2 that counts as broken, though its W–Cl distance is only 3.27 Å, so its energy depends on where a bond is taken to end.", "rev-vdW-DF2": 0.58, "r²SCAN+rVV10": 0.67, "optB88-vdW": 0.56, "RPBE": 0.24}, {"member": "tetragonal WSi₂(112)", "note": "The top moves an atom of the slab by 0.79 Å, so it doesn't simply lie on the face as that was cut.", "rev-vdW-DF2": 0.75, "r²SCAN+rVV10": 0.77, "optB88-vdW": 0.77, "RPBE": 0.7}], "agreement": {"margin": 0.05, "all methods but RPBE": {"on_each_member's_sign": {"agree": 2, "disagree": 0}, "on_each_pair's_order": {"agree": 1, "disagree": 0}}, "all methods": {"on_each_member's_sign": {"agree": 2, "disagree": 0}, "on_each_pair's_order": {"agree": 1, "disagree": 0}}, "r²SCAN+rVV10 against rev-vdW-DF2": {"on_each_member's_sign": {"agree": 2, "disagree": 0}, "on_each_pair's_order": {"agree": 1, "disagree": 0}, "mean_difference": 0.055, "mean_absolute_difference_as_percent_of_the_mean_size": 8.3, "mean_absolute_difference_in_changes_between_members_as_percent_of_their_mean_size": 41.2}, "optB88-vdW against rev-vdW-DF2": {"on_each_member's_sign": {"agree": 2, "disagree": 0}, "on_each_pair's_order": {"agree": 1, "disagree": 0}, "mean_difference": 0.0, "mean_absolute_difference_as_percent_of_the_mean_size": 3.0, "mean_absolute_difference_in_changes_between_members_as_percent_of_their_mean_size": 23.5}, "RPBE against rev-vdW-DF2": {"on_each_member's_sign": {"agree": 2, "disagree": 0}, "on_each_pair's_order": {"agree": 1, "disagree": 0}, "mean_difference": -0.195, "mean_absolute_difference_as_percent_of_the_mean_size": 29.3, "mean_absolute_difference_in_changes_between_members_as_percent_of_their_mean_size": 170.6}}}]}